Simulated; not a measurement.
{"material": "amorphous Zr₅₆Hf₂₃La₁₃Si₈ oxide", "nominal_atomic_percent": {"Hf": 7.84, "La": 4.43, "O": 65.93, "Si": 2.73, "Zr": 19.08}, "how_its_cells_were_made": "The learned potential PET-MAD-S 1.6 cooled 6 melts of about 101 atoms (starting temperature 4000 to 4300 K) at 88 to 94 K/ps, with its pressure corrected to DFT's, to 45% of their starting temperature, and then to 300 K in a few ps. VASP, in r²SCAN+rVV10 without spin, then relaxed each glass's atoms and volume at 0 K. Springs kept the hot anions from pairing. So fast a quench leaves more disorder than a real glass has, and the composition may really crystallise or unmix.", "cell": "Number 4 of 6. One cell's values scatter about the glass's.", "atoms_in_the_cell": {"Hf": 8, "La": 4, "O": 68, "Si": 3, "Zr": 20}, "structure": {"method": "A learned potential's quench, last relaxed in r²SCAN+rVV10 by our DFT code.", "cubic_cell_side_angstrom": 10.945, "positions_angstrom": {"Hf": [[5.74, 7.18, 9.9], [8.26, 1.61, 4.23], [5.2, 2.18, 9.3], [7.36, 1.66, 0.86], [10.87, 1.87, 6.33], [3.26, 5.07, 8.92], [5.91, 4.75, 3.93], [8.52, 1.71, 8.31]], "La": [[3.13, 10.47, 6.6], [9.78, 4.68, 4.04], [3.07, 3.53, 5.95], [0.04, 10.56, 0.39]], "O": [[7.76, 5.69, 3.66], [0.93, 8.29, 1.21], [1.13, 10.55, 9.19], [3.44, 9.06, 1.37], [10.35, 2.58, 8.17], [5.83, 2.83, 0.27], [2.64, 3.07, 1.43], [4.15, 4.09, 3.22], [1.01, 0.39, 4.87], [1.86, 6.13, 9.92], [0.25, 3.87, 6.1], [10.36, 2.15, 4.18], [8.68, 2.69, 2.07], [6.8, 7.45, 6.4], [3.92, 0.66, 8.86], [8.74, 2.08, 6.17], [4.64, 9.92, 4.04], [8.6, 2.35, 10.38], [2.16, 5.44, 4.61], [6.3, 0.56, 10.3], [0.19, 3.79, 2.16], [10.22, 4.73, 9.87], [5.14, 9.31, 6.65], [10.14, 8.53, 10.06], [10.1, 10.9, 6.74], [1.99, 5.74, 7.25], [7.26, 0.13, 7.97], [1.9, 2.75, 4.04], [8.74, 8.8, 5.42], [0.45, 2.0, 10.75], [6.2, 4.88, 1.86], [8.48, 8.72, 8.05], [4.95, 6.87, 4.0], [9.42, 0.05, 9.31], [6.99, 0.76, 2.69], [4.62, 5.45, 10.38], [7.03, 0.14, 5.07], [6.97, 8.2, 3.01], [3.02, 5.8, 1.55], [4.14, 1.4, 5.58], [8.14, 5.04, 6.49], [6.93, 2.98, 8.39], [5.25, 5.07, 5.83], [7.33, 6.04, 9.03], [0.52, 8.73, 6.64], [3.79, 8.24, 9.98], [6.62, 2.86, 4.26], [10.13, 6.53, 8.09], [3.57, 3.11, 10.1], [0.35, 6.2, 2.72], [4.09, 1.18, 2.4], [1.76, 1.5, 7.22], [2.99, 8.11, 5.86], [10.33, 6.51, 5.36], [1.3, 0.91, 2.29], [8.94, 5.62, 0.85], [5.91, 9.13, 9.38], [5.53, 7.19, 1.01], [5.92, 9.82, 1.27], [1.81, 3.64, 8.55], [2.8, 0.6, 0.22], [8.52, 10.67, 0.74], [0.73, 8.47, 3.9], [9.36, 10.81, 3.62], [7.68, 7.84, 10.83], [9.53, 8.33, 2.32], [4.81, 6.36, 8.03], [4.58, 3.66, 7.89]], "Si": [[2.74, 1.47, 1.59], [0.89, 1.56, 3.73], [0.11, 7.78, 2.54]], "Zr": [[6.44, 4.82, 7.55], [1.96, 1.69, 9.34], [2.55, 7.35, 0.37], [1.95, 4.61, 2.79], [4.9, 8.48, 2.65], [4.83, 7.28, 6.02], [7.95, 9.81, 2.49], [10.57, 9.52, 8.29], [7.1, 9.66, 6.56], [10.03, 3.44, 0.51], [7.75, 9.83, 9.84], [5.23, 0.85, 4.03], [1.39, 6.93, 5.71], [0.16, 4.63, 8.01], [7.4, 6.54, 1.8], [9.2, 6.63, 9.98], [4.46, 4.17, 1.03], [4.52, 10.07, 10.76], [10.46, 9.7, 5.02], [8.77, 6.98, 6.58]]}}, "density": {"method": "The volume that VASP's r²SCAN+rVV10 gave after the learned potential's quench.", "known_error": "It was 4% from the measured density (root mean square) in 45 oxide glasses and dense films.", "g_per_cm3": 6.31}, "thermal_conductivity": {"method": "Calculated by the harmonic theory of Allen and Feldman, in r²SCAN+rVV10 without spin, by our plane-wave PAW DFT code. That relaxed the cell's atoms again at its volume, to 0.003 eV/Å, and found its force constants by perturbation theory, at 500 eV and Γ. They were interpolated to 4×4×4 wavevectors, with the long-ranged forces of the Born charges. A mode's diffusivity sums its couplings to the others by the heat flux, and we gave that sum's delta function a Gaussian's standard deviation of 1.1 meV, which is four spacings of the lower half of the modes. The modes have Bose–Einstein statistics, and the structure is frozen at every temperature. Anharmonicity, the long free paths of sound waves, any electrons' heat and a film's interfaces are left out.", "known_error": "It usually reads low, and it failed its check on films. For about 55 bulk oxide glasses at room temperature, it gave a median 0.8 of the measured value, and 0.65 to 1.1 for eight in ten. About a quarter of those were measured as diffusivities, which we multiplied by our own heat capacities. For 19 oxide and nitride films the median was 0.8 too, but that range was 0.5 to 1.6, and it predicted the changes between one laboratory's films no better than assuming none. In–Zn and In–Ga–Zn oxides read 0.45 to 0.75, and no oxide of Hf or Zr could be checked. Other temperatures are nearly unchecked, and the cold values can be much lower still, as Si₃N₄'s was at 100 K.", "at_300_k_w_per_m_k": 0.882, "along_x_y_and_z_at_300_k_w_per_m_k": [0.887, 0.862, 0.896], "by_temperature_w_per_m_k": {"100 K": 0.435, "150 K": 0.608, "200 K": 0.733, "250 K": 0.821, "300 K": 0.882, "400 K": 0.956, "500 K": 0.997, "600 K": 1.02}}, "dielectric_response": {"method": "Perturbation theory in r²SCAN+rVV10 by our DFT code, on a shifted 2×2×2 mesh, with the ions' part from the harmonic modes at Γ. One soft mode can dominate that part in a cell.", "known_error": "These weren't themselves checked against measurements. In 356 oxide cells both constants were a median 2% above those of a method in VASP, whose static constant erred by about 25% against measured oxides. That one was 1.6 to 1.8 times too high for five of nine films with much La or Zr, and only 0.4 to 0.6 of the four highest measured constants, those of Nb₂O₅, SrTa₂O₆, LaLuO₃ and a bismuth borate.", "electronic_dielectric_constant": 4.4, "static_dielectric_constant": 21.9, "mean_born_charges_e": {"Hf": 4.92, "La": 4.4, "O": -2.49, "Si": 3.63, "Zr": 5.06}}, "run_times": ["r²SCAN+rVV10 relaxation, perturbation theory with a field and Allen–Feldman sums in our DFT code (103 atoms): 655 s on 16 vCPUs (AMD EPYC)."]}